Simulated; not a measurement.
{"formula": "CrCoRh6", "space_group": "P4/mmm", "property": "orbital make-up of the electronic states", "method": {"name": "r²SCAN, with Löwdin's projections of the states", "program": "our DFT code", "known_error": "In our tests on 61 crystals, our DFT code and VASP agreed within 0.05 eV on a centre and 1 point on a share nine times in ten, but another choice of orbitals often changes a share by 10 to 60% of itself, and typically moves a centre by 0.1 eV, or by 0.3 for an early metal's d and 0.7 for a metal's p."}, "notes": ["Our DFT code projects the states on free atoms' orbitals, made orthogonal by Löwdin's method, and our own script averages over energy, so counts and shares are approximate.", "A shell's centre is the mean energy of the middle 80% of its filled states, over all its element's atoms, and its marks are the means around their 10% and 90% points. Its count includes its share of the bonds, so a formally empty shell has one too.", "Energies are from the Fermi level, and states are counted down to −12 eV, or −17 for Cr 3d. A shell may have gaps between its marks, so its centre is a mean and needn't be a level. Weight in a distant band can pull a mark far out, and the centre too.", "Densities of states are of both spins, and are converged to about 5%, except beside narrow peaks and in dips. Those at the Fermi level are averaged over about 0.1 eV, so beside a steep edge they take in its tail.", "The rest of the states lies in shells that aren't named, such as most elements' outer s, or in no orbital, as between the atoms. Most metals' empty p shells aren't projected on, so their neighbours' counts and shares take in part of that weight.", "The remaining notes are on the crystal's structure and ground state.", "r²SCAN puts the magnetic metals Cr, Fe and Co too low in energy beside many of their compounds, so one that has been made can seem unstable, most of all where that element is among its competing phases.", "r²SCAN can give a metal moments that are too large, or that the real one lacks, and can choose the wrong order."], "values": {"filled_shells": {"Cr 3d": {"electrons_per_atom": 4.9, "centre_eV": -2.26, "lower_mark_eV": -4.9, "upper_mark_eV": -0.5}, "Co 3d": {"electrons_per_atom": 7.5, "centre_eV": -2.92, "lower_mark_eV": -5.1, "upper_mark_eV": -0.7}, "Rh 4d": {"electrons_per_atom": 8.2, "centre_eV": -3.01, "lower_mark_eV": -5.3, "upper_mark_eV": -0.7}}, "states_at_the_fermi_level_per_eV_per_atom": 0.89, "mean_states_per_eV_per_atom_in_ranges_from_the_fermi_level": {"−1.5 to 0 eV": 1.4, "−0.3 to 0 eV": 0.97, "0 to 0.3 eV": 0.89, "0 to 1.5 eV": 0.99}, "shares_at_the_fermi_level_percent": {"Rh 4d": 68, "Co 3d": 13, "Cr 3d": 11, "the rest": 8}, "states_at_the_fermi_level_per_eV_per_atom_of_its_element": {"Cr 3d": 0.75, "Co 3d": 0.93, "Rh 4d": 0.81}}, "structure": {"cell": {"a": 5.338, "c": 3.753}, "sites": [["Cr", "1a", 0, 0, 0], ["Co", "1c", 0.5, 0.5, 0], ["Rh", "2f", 0, 0.5, 0], ["Rh", "4k", 0.2497, 0.2497, 0.5]], "relaxed_in": "r²SCAN", "starting_structure": "a calculated one from the Alexandria database"}, "ground_state": {"method": "r²SCAN", "program": "our DFT code", "energy_above_hull_meV_per_atom": 19, "magnetic_order": "antiferromagnetic"}, "notes_on_the_results": {"notes": ["Within 1.5 eV of the Fermi level the density of states, per eV and atom and averaged over about 0.1 eV, is highest (1.76) at −1.25 eV. Within 1.5 eV of the Fermi level it is lowest (0.51) at the upper end of that range."]}, "run_times": {"this_property": ["Our DFT code, r²SCAN single point with density of states (16 atoms, 245 k-points, 1,296-point k-mesh for the density of states, spin-polarised): 43 s on 16 vCPUs (AMD EPYC)."]}}